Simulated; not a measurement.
{"material": "amorphous Y₀.₆Mg₀.₄O₁.₃ on 4H-SiC", "family": "amorphous insulators on GaN and silicon carbide", "design": {"channel": "4H-SiC", "host": "Y", "guest": "Mg", "share": 0.4, "nitrogen": 0}, "what": "one periodic stack of amorphous Y₀.₆Mg₀.₄O₁.₃ and 4H-SiC(0001), with two interfaces", "formula": "Mg17Y26C120H24O68Si120", "method": "Quenched from the melt with the learned potential PET-MAD, and partly relaxed in r²SCAN with the channel's inner planes held. The barriers use this stack's line-up, HSE06 edges for the channel, and dielectric-dependent PBE0 edges for the vibrating glass. The channel is two mirrored halves, whose backs are capped with hydrogen and face each other across a gap.", "check_against_measurements": {"summary": "Barriers for holes were compared with 18 photoemission values from three groups, mostly of simple oxides on GaN. A change of insulator within one group's values was 0.63 eV off, against 1.03 eV for predicting no change, but among the metal oxides alone it was hardly better than predicting no change. Barriers for electrons failed the same check (1.6 eV off, no better than no change), and oxynitrides, the interface's own dipole and the other properties are unchecked.", "properties": {"barrier for holes": {"bar": "missed, with an error in a change of 0.63 eV, where 0.5 was allowed and predicting no change gives 1.03", "least_change_taken_as_resolved": "0.65 eV"}}, "failed": {"barrier for electrons": "an error in a change of 1.63 eV, against a bar of 0.50 and 1.60 for predicting no change"}}, "known_limit": "Against 12 measured cases on GaN and SiC, ten of this method's conduction edges were within about 0.8 eV, as often high as low. MgO's was about 3 eV too low, and that of an oxide of Al and Ti 1.5 eV too high. So a change in the barrier for electrons between insulators was no better than predicting none.", "caveats": ["By our own rule, a cell is partly crystallised if its cations' strongest Bragg peak is over half a perfect crystal's. Glassy ones have 0.15 to 0.4 of it, and some lie between.", "The hybrid's gaps of these glasses can miss those of real films by about 2 eV either way. Silica's is 9.9 eV against a measured 8.9 (Afanas'ev and Stesmans, 2000), and MgO's barriers on GaN are 2.3 eV for holes and 0.1 for electrons, against a measured 1.2 and 2.8 (Supardan and colleagues, 2019)."], "quench_ps": 13.8, "partly_crystallised": false, "strongest_bragg_peak_of_the_cations": 0.245, "barriers_ev": {"electrons": 0.372, "holes": 2.069}, "r2scan_gap_at_one_k_point_ev": 0.483, "largest_force_left_ev_angstrom": 0.065, "structure_from_learned_potential": {"lattice_angstrom": [[9.228, 5.328, 0.0], [-9.228, 5.328, 0.0], [0.0, 0.0, 44.644]], "sites_fractional": [["Si", 0.0012, 0.5028, 0.615], ["Si", 0.1641, 0.8355, 0.6113], ["Si", 0.0027, 0.0068, 0.6121], ["Si", 0.1658, 0.3389, 0.6149], ["Si", 0.3336, 0.6772, 0.6142], ["Si", 0.3307, 0.1689, 0.6143], ["Si", 0.4986, 0.5042, 0.615], ["Si", 0.6677, 0.841, 0.6155], ["Si", 0.5002, 0.0045, 0.6138], ["Si", 0.6674, 0.3371, 0.6149], ["Si", 0.8344, 0.6746, 0.6152], ["Si", 0.8354, 0.1734, 0.6134], ["C", 0.1648, 0.6686, 0.5992], ["C", 0.3333, 0.0043, 0.5994], ["C", 0.169, 0.1742, 0.5993], ["C", 0.3329, 0.5061, 0.6007], ["C", 0.5018, 0.8392, 0.5998], ["C", 0.4995, 0.3363, 0.6006], ["C", 0.6663, 0.6712, 0.601], ["C", 0.8338, 0.0046, 0.5994], ["C", 0.6664, 0.1711, 0.5996], ["C", 0.8341, 0.5053, 0.601], ["C", 0.9983, 0.837, 0.5988], ["C", 0.002, 0.3387, 0.5994], ["Si", 0.1661, 0.6666, 0.5573], ["Si", 0.3331, 0.0004, 0.5573], ["Si", 0.1673, 0.1686, 0.5574], ["Si", 0.3331, 0.5009, 0.5581], ["Si", 0.5007, 0.8343, 0.5577], ["Si", 0.4999, 0.3338, 0.5581], ["Si", 0.6665, 0.6674, 0.5583], ["Si", 0.8329, 0.0005, 0.5576], ["Si", 0.6665, 0.1675, 0.5576], ["Si", 0.8333, 0.5008, 0.5582], ["Si", 0.9995, 0.8333, 0.5571], ["Si", 0.0006, 0.3344, 0.5576], ["C", 0.1667, 0.5, 0.5435], ["C", 0.3333, 0.8333, 0.5435], ["C", 0.1667, 1.0, 0.5435], ["C", 0.3333, 0.3333, 0.5435], ["C", 0.5, 0.6667, 0.5435], ["C", 0.5, 0.1667, 0.5435], ["C", 0.6667, 0.5, 0.5435], ["C", 0.8333, 0.8333, 0.5435], ["C", 0.6667, 1.0, 0.5435], ["C", 0.8333, 0.3333, 0.5435], ["C", 0.0, 0.6667, 0.5435], ["C", 0.0, 0.1667, 0.5435], ["Si", 0.1667, 0.5, 0.501], ["Si", 0.3333, 0.8333, 0.501], ["Si", 0.1667, 1.0, 0.501], ["Si", 0.3333, 0.3333, 0.501], ["Si", 0.5, 0.6667, 0.501], ["Si", 0.5, 0.1667, 0.501], ["Si", 0.6667, 0.5, 0.501], ["Si", 0.8333, 0.8333, 0.501], ["Si", 0.6667, 1.0, 0.501], ["Si", 0.8333, 0.3333, 0.501], ["Si", 0.0, 0.6667, 0.501], ["Si", 0.0, 0.1667, 0.501], ["C", 0.1667, 0.6667, 0.4869], ["C", 0.3333, 0.0, 0.4869], ["C", 0.1667, 0.1667, 0.4869], ["C", 0.3333, 0.5, 0.4869], ["C", 0.5, 0.8333, 0.4869], ["C", 0.5, 0.3333, 0.4869], ["C", 0.6667, 0.6667, 0.4869], ["C", 0.8333, 0.0, 0.4869], ["C", 0.6667, 0.1667, 0.4869], ["C", 0.8333, 0.5, 0.4869], ["C", 0.0, 0.8333, 0.4869], ["C", 0.0, 0.3333, 0.4869], ["Si", 0.1667, 0.6667, 0.4446], ["Si", 0.3333, 0.0, 0.4446], ["Si", 0.1667, 0.1667, 0.4446], ["Si", 0.3333, 0.5, 0.4446], ["Si", 0.5, 0.8333, 0.4446], ["Si", 0.5, 0.3333, 0.4446], ["Si", 0.6667, 0.6667, 0.4446], ["Si", 0.8333, 0.0, 0.4446], ["Si", 0.6667, 0.1667, 0.4446], ["Si", 0.8333, 0.5, 0.4446], ["Si", 0.0, 0.8333, 0.4446], ["Si", 0.0, 0.3333, 0.4446], ["C", 1.0, 0.5, 0.4307], ["C", 0.1667, 0.8333, 0.4307], ["C", 0.0, 0.0, 0.4307], ["C", 0.1667, 0.3333, 0.4307], ["C", 0.3333, 0.6667, 0.4307], ["C", 0.3333, 0.1667, 0.4307], ["C", 0.5, 0.5, 0.4307], ["C", 0.6667, 0.8333, 0.4307], ["C", 0.5, 1.0, 0.4307], ["C", 0.6667, 0.3333, 0.4307], ["C", 0.8333, 0.6667, 0.4307], ["C", 0.8333, 0.1667, 0.4307], ["Si", 1.0, 0.5, 0.3882], ["Si", 0.1667, 0.8333, 0.3882], ["Si", 0.0, 0.0, 0.3882], ["Si", 0.1667, 0.3333, 0.3882], ["Si", 0.3333, 0.6667, 0.3882], ["Si", 0.3333, 0.1667, 0.3882], ["Si", 0.5, 0.5, 0.3882], ["Si", 0.6667, 0.8333, 0.3882], ["Si", 0.5, 1.0, 0.3882], ["Si", 0.6667, 0.3333, 0.3882], ["Si", 0.8333, 0.6667, 0.3882], ["Si", 0.8333, 0.1667, 0.3882], ["C", 0.1667, 0.6667, 0.3741], ["C", 0.3333, 0.0, 0.3741], ["C", 0.1667, 0.1667, 0.3741], ["C", 0.3333, 0.5, 0.3741], ["C", 0.5, 0.8333, 0.3741], ["C", 0.5, 0.3333, 0.3741], ["C", 0.6667, 0.6667, 0.3741], ["C", 0.8333, 0.0, 0.3741], ["C", 0.6667, 0.1667, 0.3741], ["C", 0.8333, 0.5, 0.3741], ["C", 0.0, 0.8333, 0.3741], ["C", 0.0, 0.3333, 0.3741], ["H", 0.1667, 0.6667, 0.3502], ["H", 0.3333, 0.0, 0.3502], ["H", 0.1667, 0.1667, 0.3502], ["H", 0.3333, 0.5, 0.3502], ["H", 0.5, 0.8333, 0.3502], ["H", 0.5, 0.3333, 0.3502], ["H", 0.6667, 0.6667, 0.3502], ["H", 0.8333, 0.0, 0.3502], ["H", 0.6667, 0.1667, 0.3502], ["H", 0.8333, 0.5, 0.3502], ["H", 0.0, 0.8333, 0.3502], ["H", 0.0, 0.3333, 0.3502], ["Si", 0.0051, 0.5045, 0.9986], ["Si", 0.1663, 0.8356, 0.001], ["Si", 0.0003, 0.9977, 0.9983], ["Si", 0.1697, 0.3307, 0.0005], ["Si", 0.3367, 0.6638, 0.0006], ["Si", 0.3337, 0.1636, 0.9994], ["Si", 0.5004, 0.4974, 0.9994], ["Si", 0.6689, 0.8346, 0.9984], ["Si", 0.4977, 0.9961, 0.9998], ["Si", 0.6648, 0.3251, 0.9987], ["Si", 0.8328, 0.6645, 0.9985], ["Si", 0.8386, 0.1699, 0.9988], ["C", 0.1703, 0.6689, 0.0138], ["C", 0.3347, 0.0002, 0.0144], ["C", 0.1668, 0.1626, 0.0137], ["C", 0.3353, 0.4976, 0.0144], ["C", 0.5024, 0.8322, 0.0138], ["C", 0.5005, 0.3311, 0.0133], ["C", 0.6666, 0.6665, 0.0128], ["C", 0.8352, 0.0004, 0.0126], ["C", 0.6679, 0.1626, 0.0135], ["C", 0.833, 0.497, 0.0123], ["C", 0.9974, 0.8312, 0.0139], ["C", 0.0034, 0.3356, 0.0132], ["Si", 0.1671, 0.6669, 0.0563], ["Si", 0.3338, 0.0004, 0.0566], ["Si", 0.1665, 0.1655, 0.0562], ["Si", 0.3338, 0.4995, 0.0566], ["Si", 0.5008, 0.8334, 0.0563], ["Si", 0.5, 0.333, 0.056], ["Si", 0.6666, 0.6669, 0.0558], ["Si", 0.8336, 1.0, 0.0557], ["Si", 0.6671, 0.166, 0.056], ["Si", 0.8332, 0.4994, 0.0555], ["Si", 0.9991, 0.8329, 0.0562], ["Si", 0.0003, 0.3338, 0.056], ["C", 0.1667, 0.5, 0.0704], ["C", 0.3333, 0.8333, 0.0704], ["C", 0.1667, 1.0, 0.0704], ["C", 0.3333, 0.3333, 0.0704], ["C", 0.5, 0.6667, 0.0704], ["C", 0.5, 0.1667, 0.0704], ["C", 0.6667, 0.5, 0.0704], ["C", 0.8333, 0.8333, 0.0704], ["C", 0.6667, 1.0, 0.0704], ["C", 0.8333, 0.3333, 0.0704], ["C", 0.0, 0.6667, 0.0704], ["C", 0.0, 0.1667, 0.0704], ["Si", 0.1667, 0.5, 0.1128], ["Si", 0.3333, 0.8333, 0.1128], ["Si", 0.1667, 1.0, 0.1128], ["Si", 0.3333, 0.3333, 0.1128], ["Si", 0.5, 0.6667, 0.1128], ["Si", 0.5, 0.1667, 0.1128], ["Si", 0.6667, 0.5, 0.1128], ["Si", 0.8333, 0.8333, 0.1128], ["Si", 0.6667, 1.0, 0.1128], ["Si", 0.8333, 0.3333, 0.1128], ["Si", 0.0, 0.6667, 0.1128], ["Si", 0.0, 0.1667, 0.1128], ["C", 0.1667, 0.6667, 0.1269], ["C", 0.3333, 0.0, 0.1269], ["C", 0.1667, 0.1667, 0.1269], ["C", 0.3333, 0.5, 0.1269], ["C", 0.5, 0.8333, 0.1269], ["C", 0.5, 0.3333, 0.1269], ["C", 0.6667, 0.6667, 0.1269], ["C", 0.8333, 0.0, 0.1269], ["C", 0.6667, 0.1667, 0.1269], ["C", 0.8333, 0.5, 0.1269], ["C", 0.0, 0.8333, 0.1269], ["C", 0.0, 0.3333, 0.1269], ["Si", 0.1667, 0.6667, 0.1692], ["Si", 0.3333, 0.0, 0.1692], ["Si", 0.1667, 0.1667, 0.1692], ["Si", 0.3333, 0.5, 0.1692], ["Si", 0.5, 0.8333, 0.1692], ["Si", 0.5, 0.3333, 0.1692], ["Si", 0.6667, 0.6667, 0.1692], ["Si", 0.8333, 0.0, 0.1692], ["Si", 0.6667, 0.1667, 0.1692], ["Si", 0.8333, 0.5, 0.1692], ["Si", 0.0, 0.8333, 0.1692], ["Si", 0.0, 0.3333, 0.1692], ["C", 1.0, 0.5, 0.1832], ["C", 0.1667, 0.8333, 0.1832], ["C", 0.0, 0.0, 0.1832], ["C", 0.1667, 0.3333, 0.1832], ["C", 0.3333, 0.6667, 0.1832], ["C", 0.3333, 0.1667, 0.1832], ["C", 0.5, 0.5, 0.1832], ["C", 0.6667, 0.8333, 0.1832], ["C", 0.5, 1.0, 0.1832], ["C", 0.6667, 0.3333, 0.1832], ["C", 0.8333, 0.6667, 0.1832], ["C", 0.8333, 0.1667, 0.1832], ["Si", 1.0, 0.5, 0.2256], ["Si", 0.1667, 0.8333, 0.2256], ["Si", 0.0, 0.0, 0.2256], ["Si", 0.1667, 0.3333, 0.2256], ["Si", 0.3333, 0.6667, 0.2256], ["Si", 0.3333, 0.1667, 0.2256], ["Si", 0.5, 0.5, 0.2256], ["Si", 0.6667, 0.8333, 0.2256], ["Si", 0.5, 1.0, 0.2256], ["Si", 0.6667, 0.3333, 0.2256], ["Si", 0.8333, 0.6667, 0.2256], ["Si", 0.8333, 0.1667, 0.2256], ["C", 0.1667, 0.6667, 0.2397], ["C", 0.3333, 0.0, 0.2397], ["C", 0.1667, 0.1667, 0.2397], ["C", 0.3333, 0.5, 0.2397], ["C", 0.5, 0.8333, 0.2397], ["C", 0.5, 0.3333, 0.2397], ["C", 0.6667, 0.6667, 0.2397], ["C", 0.8333, 0.0, 0.2397], ["C", 0.6667, 0.1667, 0.2397], ["C", 0.8333, 0.5, 0.2397], ["C", 0.0, 0.8333, 0.2397], ["C", 0.0, 0.3333, 0.2397], ["H", 0.1667, 0.6667, 0.2637], ["H", 0.3333, 0.0, 0.2637], ["H", 0.1667, 0.1667, 0.2637], ["H", 0.3333, 0.5, 0.2637], ["H", 0.5, 0.8333, 0.2637], ["H", 0.5, 0.3333, 0.2637], ["H", 0.6667, 0.6667, 0.2637], ["H", 0.8333, 0.0, 0.2637], ["H", 0.6667, 0.1667, 0.2637], ["H", 0.8333, 0.5, 0.2637], ["H", 0.0, 0.8333, 0.2637], ["H", 0.0, 0.3333, 0.2637], ["Y", 0.443, 0.9706, 0.7431], ["Y", 0.6802, 0.4721, 0.9313], ["O", 0.198, 0.5493, 0.8401], ["O", 0.47, 0.47, 0.7786], ["Y", 0.3406, 0.28, 0.8741], ["Y", 0.0419, 0.8509, 0.746], ["O", 0.8865, 0.279, 0.7727], ["O", 0.1661, 0.8494, 0.9647], ["Y", 0.337, 0.5459, 0.681], ["Y", 0.1752, 0.1486, 0.7985], ["O", 0.3182, 0.9353, 0.9051], ["O", 0.8279, 0.3316, 0.7039], ["Y", 0.4972, 0.334, 0.6829], ["O", 0.1612, 0.3385, 0.652], ["Mg", 0.345, 0.5168, 0.8137], ["O", 0.821, 0.9216, 0.8796], ["O", 0.1514, 0.0807, 0.8982], ["Mg", 0.0016, 0.1169, 0.8821], ["Mg", 0.3342, 0.3274, 0.9402], ["O", 0.6678, 0.478, 0.7143], ["O", 0.8353, 0.8423, 0.7304], ["O", 0.1124, 0.7164, 0.7778], ["O", 0.991, 0.9223, 0.7942], ["Mg", 0.9941, 0.3283, 0.681], ["O", 0.6529, 0.0233, 0.7268], ["O", 0.3028, 0.3091, 0.7045], ["Y", 0.0001, 0.3509, 0.819], ["O", 0.7898, 0.1557, 0.8329], ["O", 0.1187, 0.167, 0.7515], ["O", 0.6494, 0.6461, 0.9118], ["O", 0.7401, 0.7055, 0.8301], ["Y", 0.6735, 0.1236, 0.6837], ["O", 0.2797, 0.8142, 0.7154], ["Mg", 0.4337, 0.1214, 0.7973], ["O", 0.2564, 0.3829, 0.9042], ["O", 0.1269, 0.9787, 0.7021], ["Y", 0.6437, 0.6293, 0.7445], ["O", 0.7757, 0.5753, 0.7764], ["O", 0.4596, 0.6044, 0.7212], ["O", 0.4882, 0.4974, 0.6516], ["Y", 0.9841, 0.5961, 0.8765], ["O", 0.3294, 0.6944, 0.6499], ["Mg", 0.465, 0.8981, 0.8846], ["O", 0.7376, 0.9636, 0.7858], ["Y", 0.2342, 0.7369, 0.9356], ["O", 0.4915, 0.9894, 0.963], ["Y", 0.8775, 0.0829, 0.745], ["Y", 0.795, 0.4057, 0.7502], ["Mg", 0.1413, 0.1635, 0.6767], ["O", 0.9412, 0.1215, 0.6967], ["O", 0.4961, 0.4935, 0.962], ["O", 0.1224, 0.7996, 0.8449], ["Y", 0.7488, 0.2298, 0.8758], ["O", 0.024, 0.5201, 0.9621], ["O", 0.8233, 0.6625, 0.9618], ["Mg", 0.1461, 0.6377, 0.7359], ["O", 0.8396, 0.1884, 0.6491], ["O", 0.4927, 0.0088, 0.6501], ["Y", 0.2708, 0.4225, 0.7481], ["O", 0.8458, 0.6924, 0.6518], ["O", 0.6478, 0.3022, 0.9623], ["O", 0.4731, 0.291, 0.9107], ["O", 0.005, 0.5004, 0.6514], ["O", 0.4527, 0.1215, 0.7051], ["Mg", 0.4811, 0.1288, 0.9338], ["Mg", 0.5037, 0.6631, 0.9393], ["O", 0.4747, 0.9683, 0.7935], ["Y", 0.8451, 0.9612, 0.8276], ["O", 0.0013, 0.9913, 0.9612], ["O", 0.3471, 0.6605, 0.964], ["O", 0.4317, 0.7176, 0.9022], ["Y", 0.2818, 0.9343, 0.676], ["O", 0.1233, 0.5599, 0.9042], ["Mg", 0.2692, 0.544, 0.8815], ["O", 0.4509, 0.4924, 0.8477], ["Mg", 0.2655, 0.1404, 0.7289], ["O", 0.016, 0.01, 0.6478], ["Mg", 0.6706, 0.0201, 0.9441], ["O", 0.1507, 0.477, 0.714], ["O", 0.6683, 0.341, 0.6517], ["Mg", 0.1695, 0.0017, 0.9395], ["O", 0.3309, 0.1584, 0.9619], ["Y", 0.8544, 0.8917, 0.6812], ["O", 0.6203, 0.2697, 0.7838], ["O", 0.5032, 0.8252, 0.8435], ["Mg", 0.6993, 0.1353, 0.7942], ["Mg", 0.5471, 0.8331, 0.7994], ["O", 0.8889, 0.4858, 0.832], ["O", 0.9423, 0.254, 0.8916], ["Y", 0.8612, 0.5334, 0.6823], ["Y", 0.5978, 0.4472, 0.8116], ["O", 0.3815, 0.2151, 0.8269], ["O", 0.32, 0.1581, 0.651], ["O", 0.6111, 0.0681, 0.9064], ["O", 0.677, 0.8541, 0.6517], ["Y", 0.9365, 0.7023, 0.8109], ["O", 0.7838, 0.4314, 0.8942], ["O", 0.2905, 0.0506, 0.7647], ["O", 0.9674, 0.6336, 0.7242], ["O", 0.1782, 0.3254, 0.9641], ["Y", 0.6043, 0.7075, 0.869], ["Y", 0.0387, 0.3587, 0.9339], ["Y", 0.2692, 0.7567, 0.8154], ["O", 0.1802, 0.3593, 0.7943], ["O", 0.8459, 0.1758, 0.9616], ["O", 0.3708, 0.6689, 0.7843], ["Y", 0.8544, 0.8305, 0.9269], ["Mg", 0.1573, 0.9169, 0.8809], ["O", 0.0027, 0.7712, 0.9059], ["O", 0.0561, 0.1535, 0.839], ["O", 0.6694, 0.8419, 0.9602]]}, "structure_after_r2scan": {"lattice_angstrom": [[9.228, 5.328, 0.0], [-9.228, 5.328, 0.0], [0.0, 0.0, 44.644]], "sites_fractional": [["Si", 0.9988, 0.4976, 0.615], ["Si", 0.1634, 0.8324, 0.6041], ["Si", 0.0015, 0.0048, 0.6123], ["Si", 0.1644, 0.3349, 0.6153], ["Si", 0.3349, 0.6747, 0.6152], ["Si", 0.3285, 0.1654, 0.6144], ["Si", 0.4973, 0.4999, 0.616], ["Si", 0.6687, 0.8391, 0.6163], ["Si", 0.5028, 0.0019, 0.6141], ["Si", 0.666, 0.3341, 0.6144], ["Si", 0.8327, 0.6682, 0.6151], ["Si", 0.8358, 0.1711, 0.6131], ["C", 0.1648, 0.6657, 0.5997], ["C", 0.333, 0.0004, 0.5999], ["C", 0.1677, 0.1709, 0.5995], ["C", 0.3322, 0.5036, 0.6015], ["C", 0.5019, 0.8362, 0.6003], ["C", 0.4974, 0.3328, 0.6008], ["C", 0.6657, 0.6684, 0.6018], ["C", 0.8334, 0.0018, 0.5996], ["C", 0.6662, 0.1684, 0.5997], ["C", 0.8337, 0.502, 0.6007], ["C", 0.9971, 0.834, 0.5989], ["C", 0.0021, 0.3364, 0.5993], ["Si", 0.1661, 0.6652, 0.5566], ["Si", 0.3341, 0.0007, 0.5565], ["Si", 0.1671, 0.1688, 0.5575], ["Si", 0.3334, 0.5007, 0.5585], ["Si", 0.5014, 0.8337, 0.558], ["Si", 0.4992, 0.3336, 0.5582], ["Si", 0.6659, 0.6665, 0.5586], ["Si", 0.8329, 0.0004, 0.5577], ["Si", 0.6668, 0.1668, 0.5577], ["Si", 0.8328, 0.4997, 0.5581], ["Si", 0.9983, 0.8328, 0.5562], ["Si", 0.0004, 0.3337, 0.5576], ["C", 0.1667, 0.5, 0.5435], ["C", 0.3333, 0.8333, 0.5435], ["C", 0.1667, 1.0, 0.5435], ["C", 0.3333, 0.3333, 0.5435], ["C", 0.5, 0.6667, 0.5435], ["C", 0.5, 0.1667, 0.5435], ["C", 0.6667, 0.5, 0.5435], ["C", 0.8333, 0.8333, 0.5435], ["C", 0.6667, 1.0, 0.5435], ["C", 0.8333, 0.3333, 0.5435], ["C", 0.0, 0.6667, 0.5435], ["C", 0.0, 0.1667, 0.5435], ["Si", 0.1667, 0.5, 0.501], ["Si", 0.3333, 0.8333, 0.501], ["Si", 0.1667, 1.0, 0.501], ["Si", 0.3333, 0.3333, 0.501], ["Si", 0.5, 0.6667, 0.501], ["Si", 0.5, 0.1667, 0.501], ["Si", 0.6667, 0.5, 0.501], ["Si", 0.8333, 0.8333, 0.501], ["Si", 0.6667, 1.0, 0.501], ["Si", 0.8333, 0.3333, 0.501], ["Si", 0.0, 0.6667, 0.501], ["Si", 0.0, 0.1667, 0.501], ["C", 0.1667, 0.6667, 0.4869], ["C", 0.3333, 0.0, 0.4869], ["C", 0.1667, 0.1667, 0.4869], ["C", 0.3333, 0.5, 0.4869], ["C", 0.5, 0.8333, 0.4869], ["C", 0.5, 0.3333, 0.4869], ["C", 0.6667, 0.6667, 0.4869], ["C", 0.8333, 0.0, 0.4869], ["C", 0.6667, 0.1667, 0.4869], ["C", 0.8333, 0.5, 0.4869], ["C", 0.0, 0.8333, 0.4869], ["C", 0.0, 0.3333, 0.4869], ["Si", 0.1667, 0.6667, 0.4446], ["Si", 0.3333, 0.0, 0.4446], ["Si", 0.1667, 0.1667, 0.4446], ["Si", 0.3333, 0.5, 0.4446], ["Si", 0.5, 0.8333, 0.4446], ["Si", 0.5, 0.3333, 0.4446], ["Si", 0.6667, 0.6667, 0.4446], ["Si", 0.8333, 0.0, 0.4446], ["Si", 0.6667, 0.1667, 0.4446], ["Si", 0.8333, 0.5, 0.4446], ["Si", 0.0, 0.8333, 0.4446], ["Si", 0.0, 0.3333, 0.4446], ["C", 1.0, 0.5, 0.4307], ["C", 0.1667, 0.8333, 0.4307], ["C", 0.0, 0.0, 0.4307], ["C", 0.1667, 0.3333, 0.4307], ["C", 0.3333, 0.6667, 0.4307], ["C", 0.3333, 0.1667, 0.4307], ["C", 0.5, 0.5, 0.4307], ["C", 0.6667, 0.8333, 0.4307], ["C", 0.5, 1.0, 0.4307], ["C", 0.6667, 0.3333, 0.4307], ["C", 0.8333, 0.6667, 0.4307], ["C", 0.8333, 0.1667, 0.4307], ["Si", 1.0, 0.5, 0.3882], ["Si", 0.1667, 0.8333, 0.3882], ["Si", 0.0, 0.0, 0.3882], ["Si", 0.1667, 0.3333, 0.3882], ["Si", 0.3333, 0.6667, 0.3882], ["Si", 0.3333, 0.1667, 0.3882], ["Si", 0.5, 0.5, 0.3882], ["Si", 0.6667, 0.8333, 0.3882], ["Si", 0.5, 1.0, 0.3882], ["Si", 0.6667, 0.3333, 0.3882], ["Si", 0.8333, 0.6667, 0.3882], ["Si", 0.8333, 0.1667, 0.3882], ["C", 0.1667, 0.6667, 0.3741], ["C", 0.3333, 0.0, 0.3741], ["C", 0.1667, 0.1667, 0.3741], ["C", 0.3333, 0.5, 0.3741], ["C", 0.5, 0.8333, 0.3741], ["C", 0.5, 0.3333, 0.3741], ["C", 0.6667, 0.6667, 0.3741], ["C", 0.8333, 0.0, 0.3741], ["C", 0.6667, 0.1667, 0.3741], ["C", 0.8333, 0.5, 0.3741], ["C", 0.0, 0.8333, 0.3741], ["C", 0.0, 0.3333, 0.3741], ["H", 0.1667, 0.6667, 0.3502], ["H", 0.3333, 0.0, 0.3502], ["H", 0.1667, 0.1667, 0.3502], ["H", 0.3333, 0.5, 0.3502], ["H", 0.5, 0.8333, 0.3502], ["H", 0.5, 0.3333, 0.3502], ["H", 0.6667, 0.6667, 0.3502], ["H", 0.8333, 0.0, 0.3502], ["H", 0.6667, 0.1667, 0.3502], ["H", 0.8333, 0.5, 0.3502], ["H", 0.0, 0.8333, 0.3502], ["H", 0.0, 0.3333, 0.3502], ["Si", 0.0012, 0.4987, 0.9992], ["Si", 0.1658, 0.8322, 0.0007], ["Si", 0.997, 0.9961, 0.9998], ["Si", 0.1694, 0.3307, 0.0005], ["Si", 0.3363, 0.6647, 0.0003], ["Si", 0.3338, 0.1639, 0.0007], ["Si", 0.4988, 0.496, 0.9993], ["Si", 0.6678, 0.8333, 0.9985], ["Si", 0.4997, 0.998, 0.0004], ["Si", 0.6651, 0.328, 0.9994], ["Si", 0.8324, 0.6636, 0.9987], ["Si", 0.8326, 0.1661, 0.0008], ["C", 0.168, 0.6656, 0.0136], ["C", 0.3333, 0.9982, 0.0144], ["C", 0.1659, 0.1626, 0.014], ["C", 0.3344, 0.4979, 0.0143], ["C", 0.5019, 0.8322, 0.0138], ["C", 0.5001, 0.3312, 0.0138], ["C", 0.666, 0.6653, 0.0127], ["C", 0.8325, 0.9981, 0.0137], ["C", 0.6661, 0.1647, 0.0147], ["C", 0.8329, 0.4971, 0.0129], ["C", 0.9979, 0.8301, 0.014], ["C", 0.0018, 0.3325, 0.0137], ["Si", 0.1668, 0.6663, 0.0561], ["Si", 0.3334, 0.9998, 0.0565], ["Si", 0.1663, 0.1656, 0.0563], ["Si", 0.3336, 0.4997, 0.0564], ["Si", 0.5008, 0.8332, 0.0561], ["Si", 0.5, 0.333, 0.0562], ["Si", 0.6664, 0.6666, 0.0556], ["Si", 0.8328, 0.9991, 0.0561], ["Si", 0.6664, 0.1665, 0.0565], ["Si", 0.8332, 0.4994, 0.0557], ["Si", 0.9992, 0.8325, 0.0562], ["Si", 0.0003, 0.3334, 0.0561], ["C", 0.1667, 0.5, 0.0704], ["C", 0.3333, 0.8333, 0.0704], ["C", 0.1667, 1.0, 0.0704], ["C", 0.3333, 0.3333, 0.0704], ["C", 0.5, 0.6667, 0.0704], ["C", 0.5, 0.1667, 0.0704], ["C", 0.6667, 0.5, 0.0704], ["C", 0.8333, 0.8333, 0.0704], ["C", 0.6667, 1.0, 0.0704], ["C", 0.8333, 0.3333, 0.0704], ["C", 0.0, 0.6667, 0.0704], ["C", 0.0, 0.1667, 0.0704], ["Si", 0.1667, 0.5, 0.1128], ["Si", 0.3333, 0.8333, 0.1128], ["Si", 0.1667, 1.0, 0.1128], ["Si", 0.3333, 0.3333, 0.1128], ["Si", 0.5, 0.6667, 0.1128], ["Si", 0.5, 0.1667, 0.1128], ["Si", 0.6667, 0.5, 0.1128], ["Si", 0.8333, 0.8333, 0.1128], ["Si", 0.6667, 1.0, 0.1128], ["Si", 0.8333, 0.3333, 0.1128], ["Si", 0.0, 0.6667, 0.1128], ["Si", 0.0, 0.1667, 0.1128], ["C", 0.1667, 0.6667, 0.1269], ["C", 0.3333, 0.0, 0.1269], ["C", 0.1667, 0.1667, 0.1269], ["C", 0.3333, 0.5, 0.1269], ["C", 0.5, 0.8333, 0.1269], ["C", 0.5, 0.3333, 0.1269], ["C", 0.6667, 0.6667, 0.1269], ["C", 0.8333, 0.0, 0.1269], ["C", 0.6667, 0.1667, 0.1269], ["C", 0.8333, 0.5, 0.1269], ["C", 0.0, 0.8333, 0.1269], ["C", 0.0, 0.3333, 0.1269], ["Si", 0.1667, 0.6667, 0.1692], ["Si", 0.3333, 0.0, 0.1692], ["Si", 0.1667, 0.1667, 0.1692], ["Si", 0.3333, 0.5, 0.1692], ["Si", 0.5, 0.8333, 0.1692], ["Si", 0.5, 0.3333, 0.1692], ["Si", 0.6667, 0.6667, 0.1692], ["Si", 0.8333, 0.0, 0.1692], ["Si", 0.6667, 0.1667, 0.1692], ["Si", 0.8333, 0.5, 0.1692], ["Si", 0.0, 0.8333, 0.1692], ["Si", 0.0, 0.3333, 0.1692], ["C", 1.0, 0.5, 0.1832], ["C", 0.1667, 0.8333, 0.1832], ["C", 0.0, 0.0, 0.1832], ["C", 0.1667, 0.3333, 0.1832], ["C", 0.3333, 0.6667, 0.1832], ["C", 0.3333, 0.1667, 0.1832], ["C", 0.5, 0.5, 0.1832], ["C", 0.6667, 0.8333, 0.1832], ["C", 0.5, 1.0, 0.1832], ["C", 0.6667, 0.3333, 0.1832], ["C", 0.8333, 0.6667, 0.1832], ["C", 0.8333, 0.1667, 0.1832], ["Si", 1.0, 0.5, 0.2256], ["Si", 0.1667, 0.8333, 0.2256], ["Si", 0.0, 0.0, 0.2256], ["Si", 0.1667, 0.3333, 0.2256], ["Si", 0.3333, 0.6667, 0.2256], ["Si", 0.3333, 0.1667, 0.2256], ["Si", 0.5, 0.5, 0.2256], ["Si", 0.6667, 0.8333, 0.2256], ["Si", 0.5, 1.0, 0.2256], ["Si", 0.6667, 0.3333, 0.2256], ["Si", 0.8333, 0.6667, 0.2256], ["Si", 0.8333, 0.1667, 0.2256], ["C", 0.1667, 0.6667, 0.2397], ["C", 0.3333, 0.0, 0.2397], ["C", 0.1667, 0.1667, 0.2397], ["C", 0.3333, 0.5, 0.2397], ["C", 0.5, 0.8333, 0.2397], ["C", 0.5, 0.3333, 0.2397], ["C", 0.6667, 0.6667, 0.2397], ["C", 0.8333, 0.0, 0.2397], ["C", 0.6667, 0.1667, 0.2397], ["C", 0.8333, 0.5, 0.2397], ["C", 0.0, 0.8333, 0.2397], ["C", 0.0, 0.3333, 0.2397], ["H", 0.1667, 0.6667, 0.2637], ["H", 0.3333, 0.0, 0.2637], ["H", 0.1667, 0.1667, 0.2637], ["H", 0.3333, 0.5, 0.2637], ["H", 0.5, 0.8333, 0.2637], ["H", 0.5, 0.3333, 0.2637], ["H", 0.6667, 0.6667, 0.2637], ["H", 0.8333, 0.0, 0.2637], ["H", 0.6667, 0.1667, 0.2637], ["H", 0.8333, 0.5, 0.2637], ["H", 0.0, 0.8333, 0.2637], ["H", 0.0, 0.3333, 0.2637], ["Y", 0.4375, 0.9416, 0.7439], ["Y", 0.7093, 0.4783, 0.9279], ["O", 0.1707, 0.5201, 0.8409], ["O", 0.4559, 0.4339, 0.7782], ["Y", 0.325, 0.2359, 0.8726], ["Y", 0.038, 0.828, 0.7453], ["O", 0.8765, 0.2518, 0.7695], ["O", 0.1664, 0.8388, 0.9639], ["Y", 0.332, 0.5337, 0.6818], ["Y", 0.1758, 0.1234, 0.7987], ["O", 0.2567, 0.8292, 0.896], ["O", 0.8145, 0.3064, 0.7019], ["Y", 0.4911, 0.312, 0.6821], ["O", 0.1588, 0.3287, 0.6526], ["Mg", 0.3282, 0.4832, 0.8151], ["O", 0.814, 0.8888, 0.8764], ["O", 0.1103, 0.0082, 0.9044], ["Mg", 0.0097, 0.0985, 0.8856], ["Mg", 0.3355, 0.3241, 0.9393], ["O", 0.6567, 0.4553, 0.7136], ["O", 0.8295, 0.8174, 0.7301], ["O", 0.1025, 0.6811, 0.7775], ["O", 0.9869, 0.8989, 0.792], ["Mg", 0.9903, 0.3151, 0.6809], ["O", 0.6489, 0.0005, 0.7284], ["O", 0.2996, 0.2903, 0.7049], ["Y", 0.9834, 0.3478, 0.8128], ["O", 0.815, 0.1437, 0.8322], ["O", 0.1169, 0.1435, 0.7512], ["O", 0.6498, 0.6374, 0.913], ["O", 0.7184, 0.6739, 0.8268], ["Y", 0.6822, 0.0867, 0.6834], ["O", 0.2744, 0.7897, 0.7151], ["Mg", 0.4309, 0.0935, 0.7965], ["O", 0.2018, 0.3051, 0.9005], ["O", 0.1217, 0.9576, 0.7015], ["Y", 0.6336, 0.6041, 0.7446], ["O", 0.761, 0.5415, 0.7741], ["O", 0.4483, 0.586, 0.7225], ["O", 0.4851, 0.4879, 0.6526], ["Y", 0.9756, 0.5485, 0.8732], ["O", 0.3254, 0.6908, 0.6511], ["Mg", 0.4363, 0.8467, 0.8853], ["O", 0.7325, 0.9371, 0.7872], ["Y", 0.1951, 0.6894, 0.9351], ["O", 0.5036, 0.0018, 0.9639], ["Y", 0.8731, 0.0522, 0.7459], ["Y", 0.7757, 0.3725, 0.7476], ["Mg", 0.1393, 0.1508, 0.6766], ["O", 0.9252, 0.0976, 0.6968], ["O", 0.4921, 0.4887, 0.9623], ["O", 0.0913, 0.7591, 0.8424], ["Y", 0.7333, 0.1699, 0.877], ["O", 0.0112, 0.5004, 0.9624], ["O", 0.8273, 0.6605, 0.962], ["Mg", 0.1341, 0.6115, 0.7348], ["O", 0.8439, 0.185, 0.6487], ["O", 0.4949, 0.0057, 0.6505], ["Y", 0.2616, 0.3964, 0.7487], ["O", 0.8493, 0.6846, 0.6518], ["O", 0.6534, 0.3157, 0.9628], ["O", 0.4686, 0.2844, 0.9106], ["O", 0.0061, 0.4971, 0.6514], ["O", 0.4386, 0.0965, 0.7068], ["Mg", 0.4971, 0.1484, 0.9382], ["Mg", 0.5054, 0.6577, 0.9403], ["O", 0.4697, 0.9387, 0.7943], ["Y", 0.8537, 0.9387, 0.8286], ["O", 0.9941, 0.9869, 0.963], ["O", 0.3466, 0.6646, 0.9637], ["O", 0.4168, 0.6669, 0.9015], ["Y", 0.2857, 0.92, 0.6774], ["O", 0.1, 0.5018, 0.9039], ["Mg", 0.2541, 0.4956, 0.8813], ["O", 0.4225, 0.4561, 0.8507], ["Mg", 0.266, 0.1189, 0.7288], ["O", 0.014, 0.9999, 0.648], ["Mg", 0.6716, 0.0143, 0.9419], ["O", 0.1414, 0.4518, 0.7138], ["O", 0.6664, 0.3391, 0.6509], ["Mg", 0.1658, 0.0005, 0.9451], ["O", 0.3333, 0.1597, 0.9631], ["Y", 0.8563, 0.8711, 0.6813], ["O", 0.6156, 0.2376, 0.7828], ["O", 0.4922, 0.7979, 0.8448], ["Mg", 0.6964, 0.1039, 0.7939], ["Mg", 0.5422, 0.8005, 0.8015], ["O", 0.8544, 0.4552, 0.8287], ["O", 0.8744, 0.1421, 0.9052], ["Y", 0.8505, 0.5126, 0.6814], ["Y", 0.5938, 0.4169, 0.8109], ["O", 0.3885, 0.1921, 0.8264], ["O", 0.3145, 0.1438, 0.6509], ["O", 0.5653, 0.0307, 0.9059], ["O", 0.6793, 0.856, 0.6528], ["Y", 0.9211, 0.6745, 0.8087], ["O", 0.7842, 0.3732, 0.8947], ["O", 0.2838, 0.0205, 0.7648], ["O", 0.959, 0.6114, 0.7229], ["O", 0.1788, 0.3262, 0.9639], ["Y", 0.5955, 0.6783, 0.8692], ["Y", 0.0113, 0.3188, 0.9354], ["Y", 0.2608, 0.7339, 0.8168], ["O", 0.1633, 0.3244, 0.7958], ["O", 0.8296, 0.1666, 0.9644], ["O", 0.3607, 0.6378, 0.787], ["Y", 0.8577, 0.825, 0.9261], ["Mg", 0.1051, 0.8553, 0.8811], ["O", 0.9387, 0.6882, 0.9029], ["O", 0.0814, 0.1015, 0.8441], ["O", 0.6695, 0.8384, 0.9603]]}, "definitions": "The barrier for holes is the channel's valence edge less the insulator's, and that for electrons is the insulator's conduction edge less the channel's. By our own rule, the glass's valence edge passes over one filled level for every 20 anions, which in oxides usually puts it 0.2 to 0.7 eV under the highest, and with nitrogen can put it further. Its conduction edge passes over up to as many empty levels that are spread over fewer than ten atoms.", "run_times": ["r²SCAN and HSE06 on the channel's crystal (8 atoms): 8 s on 16 vCPUs (Intel Xeon).", "melt, quench and vibrations of the glass with PET-MAD, 6 runs (108 atoms): 1,832 to 1,926 s each on 4 vCPUs (AMD EPYC).", "r²SCAN relaxation of the glass in the DFT code, 6 runs (108 atoms): 109 to 269 s each on 16 vCPUs (AMD EPYC, Intel Xeon).", "levels of the glass in the DFT code, once with HSE06 and twice with dielectric-dependent PBE0, 6 runs (108 atoms): 342 to 834 s each on 16 vCPUs (AMD EPYC, Intel Xeon).", "melt and quench of the insulator on the channel with PET-MAD, 10 runs (279 atoms): 917 to 1,557 s each on 16 vCPUs (AMD EPYC, Intel Xeon).", "r²SCAN relaxation of the stack in the DFT code, 10 runs (375 atoms): 253 to 888 s each on 16 vCPUs (AMD EPYC, Intel Xeon)."]}